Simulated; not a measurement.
{"formula": "Sr2GaSi3", "space_group": "Pmm2", "property": "relaxed structure and formation energy", "method": {"name": "r²SCAN", "program": "dft", "known_error": "On alloys and other crystals with few anions or none in our tests, it missed measured formation enthalpies by 0.05 eV per atom and volumes by 1.5% on average. Its competing phases and elements may have used any of our builds. Put on one zero, their energies agreed within 0.13 meV per atom in nine of ten, but about one magnetic run in fifty ended in another state."}, "notes": ["A learned potential took the relaxation's first steps, and DFT finished it. No distortion of lower symmetry was looked for, except any that an order of spins or orbitals brings, so the crystal may be unstable against one.", "The hull is built from a list of measured and predicted phases of these elements, in the same method. Most of those were relaxed by a learned potential and then loosely by DFT, which in a few left the potential's cell as it was.", "The states at the Fermi level are averaged over about 0.1 eV.", "A label such as Sr1 counts that element's sites, in the structure's order.", "The formation energy is relative to fcc Sr (ferromagnetic in r²SCAN, unlike the real metal; the moments lower that metal by about 8 meV per Sr atom), α-Ga and diamond Si.", "Our list of phases has no other structure of this formula, so none was compared."], "structure": {"cell": {"a": 4.189, "b": 4.713, "c": 7.067}, "sites": [["Sr", "1a", 0, 0, 0], ["Sr", "1c", 0.5, 0, 0.4885], ["Ga", "1b", 0, 0.5, 0.6628], ["Si", "1b", 0, 0.5, 0.3208], ["Si", "1d", 0.5, 0.5, 0.1636], ["Si", "1d", 0.5, 0.5, 0.8304]], "relaxed_in": "r²SCAN", "before_relaxation": {"source": "a calculated one from the Alexandria database", "space_group": "Pmm2", "cell": {"a": 4.182, "b": 4.687, "c": 7.198}, "sites": [["Sr", "1a", 0, 0, 0], ["Sr", "1c", 0.5, 0, 0.4874], ["Ga", "1b", 0, 0.5, 0.6622], ["Si", "1b", 0, 0.5, 0.3223], ["Si", "1d", 0.5, 0.5, 0.1605], ["Si", "1d", 0.5, 0.5, 0.8318]]}}, "values": {"formation_energy_eV_per_atom": -0.462, "energy_above_hull_meV_per_atom": 26, "cohesive_energy_eV_per_atom": 3.87, "band_gap_eV": 0.0, "states_at_fermi_level_per_eV_per_atom": 0.39, "unenhanced_sommerfeld_coefficient_mJ_per_K2_per_mol_of_atoms": 0.93, "density_g_per_cm3": 3.92, "volume_Å3_per_atom": 23.26, "magnetic_order": "none", "dimensions_of_bonding": 3, "is_polar": true, "nearest_neighbours_Å": {"Si–Si": 2.36, "Ga–Si": 2.41, "Sr–Si": 3.27}, "neighbours": {"Sr1": "10 Si (2 at 3.27, 4 at 3.36 and 4 at 3.37 Å), 2 Ga at 3.35 Å and 2 Sr at 4.04 Å", "Sr2": "8 Si (2 at 3.29, 4 at 3.37 and 2 at 3.38 Å), 4 Ga at 3.39 Å and 2 Sr at 4.04 Å", "Ga": "3 Si (2 at 2.41 and 1 at 2.42 Å) and 6 Sr (2 at 3.35 and 4 at 3.39 Å)", "Si1": "2 Si at 2.37 Å, 1 Ga at 2.42 Å and 6 Sr (2 at 3.27 and 4 at 3.37 Å)", "Si2": "3 Si (1 at 2.36 and 2 at 2.37 Å) and 6 Sr (2 at 3.29 and 4 at 3.36 Å)", "Si3": "1 Si at 2.36 Å, 2 Ga at 2.41 Å and 6 Sr (4 at 3.37 and 2 at 3.38 Å)"}, "lowest_mixture_of_other_formulas": [{"formula": "SrSi2", "space_group": "P4_132", "share_of_atoms": 0.5, "formation_energy_eV_per_atom": -0.424, "structure_is_from": "the Materials Project"}, {"formula": "SrGaSi", "space_group": "P-6m2", "share_of_atoms": 0.5, "formation_energy_eV_per_atom": -0.552, "structure_is_from": "the Materials Project"}], "energy_above_that_mixture_meV_per_atom": 26}, "notes_on_the_results": {"notes": ["The relaxed crystal is itself among the listed phases, one from Alexandria.", "No moments survive from a start with parallel spins."]}, "run_times": {"relaxation_and_ground_state": ["The learned potential PET-MAD, first guess at the structure, which DFT may not use (6 atoms): 17 s on 4 vCPUs (Intel Xeon).", "r²SCAN single point, 3 runs (6 atoms): from 5 s (240 k-points, light settings) to 15 s (630 k-points) on 4 vCPUs, summing to 27 s.", "r²SCAN single point (6 atoms, 240 k-points, spin-polarised, light settings): 4 s on 16 vCPUs (AMD EPYC).", "r²SCAN relaxation, 2 runs (6 atoms): 8 s (280 k-points, 5 steps) and 29 s (630 k-points, 4 steps) on 4 vCPUs.", "r²SCAN single point with band energies (6 atoms, 336 k-points, bands at 290 k-points): 21 s on 4 vCPUs (Intel Xeon 6975P-C).", "Together these used 7.9 vCPU-minutes."]}}